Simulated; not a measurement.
{"material": "amorphous SiO₂/largely crystalline HfO₂ with an oxide layer of 75% Ti and 25% Yb", "family": "dipole layers between amorphous silica and largely crystalline hafnia", "design": {"dopant": "Ti", "codopant": "Yb", "share": 25}, "added_cations_1e14_per_cm2": {"Ti": 5.44, "Yb": 1.81}, "method": "Learned potentials made this structure. NEP89 quenched the two films, and PET-MAD relaxed them, and then, with every mass set to 25 u, melted the middle of the stack at 5000 K, held it at 3200 K for 4.5 ps, cooled it to 1400 K in 9 ps and then to 100 K, and relaxed it. r²SCAN in VASP at 420 eV (PAW, Γ point, dipole correction) then relaxed it for up to 12 steps, towards 0.12 eV/Å. Atoms tagged 0 stayed where the potentials put them, and those tagged 2 moved as one body. A threshold shift is the vacuum step of a blank, which is the same stack with a layer of HfO₂, less this stack's. The learned potential is poor for open 4f shells, so it melted Lu in place of Yb, and only the DFT relaxation tells the two apart. There Yb is trivalent, with its 4f electrons held in the core, so their levels are left out of the gap. Our DFT code has no PAW file of Eu, Gd or Yb with 4f in the core, so VASP calculated these cells. The undoped ones are our DFT code's.", "check_against_measurements": "This method missed its check: for six elements, differences between mean shifts were 0.32 V off, where 0.25 was allowed and predicting no change gives 0.44. That supports a large change's direction, and not its size. The other quantities are unchecked. Measured with Ti alone, in other stacks: about +0.25 V for 1 nm of its oxide (Maeng et al., Applied Physics Letters 96, 082905, 2010). No measured shift was compared for Yb.", "limits": "There is no silicon channel, gate metal or fixed charge, and the layer was put at the interface by hand. The potentials have no explicit long-range electrostatics. PET-MAD's energies favour large dipoles more than r²SCAN's do, so it probably exaggerates differences between layers. The slab's free faces can set its gap. The melt's height is fixed by an assumed volume for each oxide, which the added thickness mostly repeats.", "note": "This is one small glass. Its step scatters from glass to glass by 0.6 to 1.2 V, depending on the layer, so only the mean of many is a prediction. A state's shares are of its weight inside VASP's PAW spheres, and another division would give other shares.", "zero_of_the_shifts": "The blank only adds HfO₂ to HfO₂, which should shift nothing, yet its vacuum step lies 0.26 ± 0.05 V from that of the stack with no layer, for an unknown cause. So the zero of these shifts is unsure by about that much, and those from the blank were mostly more negative than the measured ones. This layer's mean shift is negative from the blank and positive from the stack with no layer, so the calculation doesn't show which way it moves a threshold.", "threshold_shift_of_all_cells_V": {"mean": -0.087, "standard_error": 0.07, "cells": 126, "mean_from_the_stack_with_no_layer": 0.182}, "r2SCAN": {"vacuum_step_hafnia_less_silica_eV": -0.775, "slab_gap_eV": 2.792, "highest_filled_state_shares": {"O": 0.95, "Si": 0.0, "Hf": 0.05, "Yb": 0.0, "Ti": 0.0}, "lowest_empty_state_shares": {"O": 0.1, "Si": 0.0, "Hf": 0.02, "Yb": 0.01, "Ti": 0.86}, "threshold_shift_V": 0.027, "largest_force_left_eV_per_angstrom": 0.093, "dopants": {"Ti": {"effective_coordination_number": 3.97, "oxygen_bond_angstrom": 1.848, "share_of_its_oxygens_on_Si": 0.35, "share_of_its_oxygens_on_Hf": 0.61}, "Yb": {"effective_coordination_number": 4.68, "oxygen_bond_angstrom": 2.141, "share_of_its_oxygens_on_Si": 0.5, "share_of_its_oxygens_on_Hf": 0.6}}, "Si_O_Si_bridges": 42, "oxygens_on_one_Si": 12, "O_O_bonds": 0}, "structure_from_the_learned_potentials": {"cell_angstrom": [10.5, 10.5, 29.0], "elements": "O Si Si O Si Si O O O O O O O O Si Si O Si O O Si O Si O O O O O O O O O Si Si Si Si O Si O O O O O O O O O Si Si Si O O Si O Si Si Si O O Si O Si O O O O O O O O Si O O O O Hf O Hf Hf O O Hf O O Hf O O O O O O O O O Hf O O O O Hf Hf O Hf Hf Hf O O Hf O Hf O O Hf Hf Hf O Hf O Hf Hf O Hf O O O O O O O O O O O O Hf O O Hf O O Hf Hf O O Yb O O O O Ti O O O O O O Ti O Ti O O Ti Ti O O Ti Yb", "tags": "00111101010010011110101010000111100000111001111110000100010111100000100121211221211121122222111212121221122221222221121211111112212111122221121211111111111111111111111", "positions_angstrom": [[3.792, 8.636, 7.712], [7.759, 6.128, 5.979], [9.697, 0.98, 9.392], [8.052, 8.594, 12.881], [0.025, 8.694, 9.012], [1.333, 7.732, 11.701], [2.529, 9.743, 5.783], [4.061, 5.182, 9.922], [0.84, 8.974, 7.586], [9.675, 7.326, 9.0], [9.82, 1.981, 8.114], [0.315, 0.647, 6.094], [0.716, 8.657, 10.496], [5.934, 2.507, 5.688], [5.158, 8.145, 8.453], [8.89, 9.495, 14.012], [8.4, 1.141, 10.309], [3.166, 1.037, 9.144], [1.585, 9.91, 15.266], [5.305, 6.587, 8.071], [0.954, 8.449, 14.814], [7.894, 6.068, 7.59], [4.726, 5.266, 11.405], [7.062, 10.428, 5.643], [6.704, 3.305, 9.307], [6.581, 5.103, 5.531], [7.075, 1.338, 7.841], [5.059, 8.904, 5.406], [7.426, 7.683, 5.57], [5.184, 8.334, 10.037], [0.557, 6.327, 11.818], [5.969, 1.352, 10.636], [7.423, 4.161, 10.452], [0.003, 4.905, 6.118], [1.467, 10.311, 6.868], [2.9, 5.617, 5.912], [6.392, 8.9, 7.711], [5.436, 4.038, 5.996], [3.314, 10.334, 10.159], [5.049, 6.795, 12.08], [7.305, 0.866, 12.864], [0.161, 3.307, 5.965], [8.515, 2.015, 5.792], [3.965, 4.289, 12.4], [1.428, 8.284, 13.242], [0.464, 1.171, 10.36], [2.75, 2.307, 10.18], [7.431, 1.588, 11.486], [6.064, 1.829, 9.006], [7.073, 1.446, 6.222], [10.377, 5.223, 7.717], [4.625, 1.343, 8.42], [3.629, 8.592, 6.076], [8.702, 4.988, 9.874], [6.535, 8.962, 6.072], [9.963, 1.967, 6.494], [4.356, 5.309, 8.336], [0.525, 3.564, 11.448], [9.2, 5.596, 5.397], [1.375, 2.243, 11.15], [2.858, 7.546, 11.186], [4.324, 8.159, 11.414], [9.532, 9.953, 8.94], [1.372, 5.433, 5.444], [4.016, 4.548, 5.325], [2.956, 5.472, 7.537], [5.168, 4.098, 7.611], [2.117, 0.875, 7.941], [9.826, 8.406, 14.827], [3.246, 7.139, 5.504], [9.157, 5.873, 8.57], [1.96, 1.583, 12.558], [4.295, 7.514, 23.675], [2.776, 1.748, 15.114], [0.797, 10.328, 23.63], [6.202, 10.366, 19.529], [3.245, 1.274, 18.237], [0.797, 3.708, 22.14], [4.297, 8.96, 22.153], [6.323, 5.103, 11.124], [6.049, 5.123, 21.659], [3.561, 0.48, 16.461], [5.913, 1.791, 19.292], [6.464, 6.953, 14.52], [4.296, 3.708, 22.142], [0.456, 6.137, 18.971], [0.857, 3.763, 19.928], [6.049, 10.373, 21.669], [0.796, 5.074, 23.615], [7.794, 10.328, 23.63], [7.799, 5.075, 23.615], [2.547, 5.122, 21.659], [7.93, 5.174, 15.848], [0.914, 8.958, 19.979], [2.339, 0.093, 19.492], [7.794, 2.27, 23.671], [10.105, 4.521, 14.013], [7.794, 7.515, 23.674], [5.399, 1.523, 16.515], [6.046, 6.37, 23.245], [6.03, 5.414, 16.017], [4.294, 2.268, 23.673], [0.797, 8.962, 22.156], [1.085, 7.932, 18.226], [6.307, 1.084, 14.667], [2.547, 2.593, 21.858], [9.547, 7.847, 21.864], [7.796, 8.961, 22.154], [9.545, 10.374, 21.674], [5.989, 4.908, 19.583], [6.046, 7.847, 21.862], [2.546, 10.374, 21.671], [9.546, 6.369, 23.245], [9.545, 1.126, 23.254], [2.546, 6.37, 23.245], [0.564, 0.904, 19.285], [9.214, 3.648, 15.7], [0.796, 2.27, 23.67], [9.505, 10.158, 19.286], [6.046, 1.123, 23.252], [9.926, 8.882, 17.847], [9.75, 4.463, 19.028], [0.099, 4.665, 16.871], [4.949, 4.162, 14.994], [2.711, 4.897, 17.468], [5.575, 9.386, 17.833], [4.344, 9.298, 20.0], [9.545, 2.595, 21.86], [4.3, 10.326, 23.627], [4.879, 1.941, 13.499], [4.297, 5.074, 23.616], [6.118, 4.246, 17.691], [2.937, 7.002, 19.072], [7.879, 4.235, 19.944], [2.413, 5.076, 19.46], [9.547, 5.122, 21.658], [6.044, 2.594, 21.859], [7.795, 3.709, 22.141], [2.547, 7.848, 21.863], [4.18, 4.164, 19.983], [6.953, 2.27, 17.665], [2.546, 1.125, 23.253], [4.905, 10.022, 15.136], [0.796, 7.514, 23.674], [4.038, 0.752, 11.924], [7.874, 3.17, 11.664], [7.798, 9.229, 20.088], [4.554, 9.336, 12.436], [10.0, 0.081, 13.53], [0.998, 1.018, 14.304], [7.699, 9.976, 15.051], [5.704, 6.818, 19.339], [1.415, 7.279, 15.932], [7.594, 2.37, 15.557], [8.849, 3.18, 17.74], [2.648, 9.299, 17.822], [7.116, 7.035, 12.846], [8.368, 5.86, 12.556], [10.037, 4.92, 12.336], [7.941, 0.582, 18.34], [5.059, 7.03, 16.825], [1.639, 5.295, 16.119], [4.503, 7.897, 18.55], [0.036, 2.092, 15.216], [2.27, 4.451, 14.689], [3.682, 3.377, 14.085], [6.202, 8.664, 15.926]]}, "structure_after_r2SCAN": {"cell_angstrom": [10.5, 10.5, 29.0], "elements": "O Si Si O Si Si O O O O O O O O Si Si O Si O O Si O Si O O O O O O O O O Si Si Si Si O Si O O O O O O O O O Si Si Si O O Si O Si Si Si O O Si O Si O O O O O O O O Si O O O O Hf O Hf Hf O O Hf O O Hf O O O O O O O O O Hf O O O O Hf Hf O Hf Hf Hf O O Hf O Hf O O Hf Hf Hf O Hf O Hf Hf O Hf O O O O O O O O O O O O Hf O O Hf O O Hf Hf O O Yb O O O O Ti O O O O O O Ti O Ti O O Ti Ti O O Ti Yb", "tags": "00111101010010011110101010000111100000111001111110000100010111100000100121211221211121122222111212121221122221222221121211111112212111122221121211111111111111111111111", "positions_angstrom": [[3.792, 8.636, 7.712], [7.759, 6.128, 5.979], [9.745, 1.001, 9.398], [8.321, 8.702, 12.765], [0.008, 8.707, 8.996], [1.462, 7.813, 11.584], [2.529, 9.743, 5.783], [4.078, 5.214, 9.916], [0.84, 8.974, 7.586], [9.656, 7.335, 9.019], [9.82, 1.981, 8.114], [0.315, 0.647, 6.094], [0.764, 8.728, 10.436], [5.934, 2.507, 5.688], [5.158, 8.145, 8.453], [9.128, 9.645, 13.894], [8.459, 1.31, 10.268], [3.168, 1.096, 9.147], [1.828, 10.074, 15.073], [5.305, 6.587, 8.071], [1.194, 8.61, 14.681], [7.894, 6.068, 7.59], [4.838, 5.346, 11.344], [7.062, 10.428, 5.643], [6.664, 3.306, 9.329], [6.581, 5.103, 5.531], [7.075, 1.338, 7.841], [5.059, 8.904, 5.406], [7.426, 7.683, 5.57], [5.278, 8.393, 10.024], [0.717, 6.392, 11.652], [6.012, 1.302, 10.623], [7.436, 4.191, 10.42], [0.003, 4.905, 6.118], [1.467, 10.311, 6.868], [2.9, 5.617, 5.912], [6.392, 8.9, 7.711], [5.436, 4.038, 5.996], [3.351, 10.477, 10.256], [5.097, 6.838, 12.069], [7.513, 0.825, 12.781], [0.161, 3.307, 5.965], [8.515, 2.015, 5.792], [4.172, 4.294, 12.319], [1.617, 8.356, 13.113], [0.526, 1.157, 10.354], [2.722, 2.446, 10.026], [7.46, 1.631, 11.449], [6.064, 1.818, 9.006], [7.073, 1.446, 6.222], [10.377, 5.223, 7.717], [4.625, 1.343, 8.42], [3.629, 8.592, 6.076], [8.762, 4.928, 9.836], [6.535, 8.962, 6.072], [9.963, 1.967, 6.494], [4.356, 5.309, 8.336], [0.536, 3.58, 11.344], [9.2, 5.596, 5.397], [1.439, 2.291, 11.064], [2.964, 7.639, 11.027], [4.418, 8.201, 11.393], [9.516, 9.973, 8.962], [1.372, 5.433, 5.444], [4.016, 4.548, 5.325], [2.956, 5.472, 7.537], [5.168, 4.098, 7.611], [2.117, 0.875, 7.941], [10.069, 8.559, 14.71], [3.246, 7.139, 5.504], [9.157, 5.873, 8.57], [2.102, 1.693, 12.465], [4.77, 7.843, 23.45], [3.098, 1.933, 14.975], [1.272, 10.657, 23.405], [6.671, 10.608, 19.317], [3.658, 1.624, 18.112], [1.272, 4.037, 21.915], [4.772, 9.289, 21.928], [6.424, 5.31, 10.943], [6.524, 5.452, 21.434], [3.949, 0.766, 16.376], [6.355, 2.016, 19.129], [6.696, 7.091, 14.328], [4.771, 4.036, 21.917], [0.91, 6.444, 18.727], [1.326, 4.093, 19.721], [6.524, 10.702, 21.444], [1.271, 5.403, 23.39], [8.27, 10.657, 23.404], [8.274, 5.404, 23.39], [3.022, 5.451, 21.434], [8.277, 5.401, 15.682], [1.379, 9.267, 19.776], [2.757, 0.416, 19.317], [8.269, 2.599, 23.446], [10.408, 4.686, 13.901], [8.269, 7.844, 23.449], [5.773, 1.755, 16.406], [6.521, 6.699, 23.02], [6.377, 5.597, 15.868], [4.77, 2.597, 23.448], [1.272, 9.291, 21.93], [1.542, 8.24, 18.035], [6.642, 1.31, 14.574], [3.022, 2.922, 21.633], [10.022, 8.176, 21.638], [8.272, 9.29, 21.929], [10.02, 10.703, 21.448], [6.467, 5.229, 19.392], [6.521, 8.176, 21.637], [3.021, 10.703, 21.446], [10.021, 6.698, 23.02], [10.02, 1.456, 23.029], [3.021, 6.699, 23.02], [0.997, 1.214, 19.1], [9.563, 3.873, 15.598], [1.272, 2.599, 23.445], [9.956, 10.46, 19.071], [6.521, 1.452, 23.027], [10.414, 9.208, 17.635], [10.207, 4.769, 18.832], [0.473, 4.889, 16.738], [5.317, 4.312, 14.884], [3.156, 5.107, 17.293], [6.027, 9.62, 17.606], [4.809, 9.586, 19.787], [10.021, 2.924, 21.635], [4.776, 10.655, 23.402], [5.225, 2.099, 13.369], [4.773, 5.403, 23.39], [6.52, 4.476, 17.541], [3.38, 7.294, 18.845], [8.34, 4.571, 19.748], [2.881, 5.372, 19.264], [10.022, 5.451, 21.433], [6.52, 2.924, 21.634], [8.27, 4.038, 21.916], [3.022, 8.177, 21.638], [4.655, 4.502, 19.781], [7.36, 2.518, 17.514], [3.021, 1.454, 23.028], [5.192, 10.304, 14.979], [1.272, 7.843, 23.449], [4.169, 0.779, 12.029], [7.75, 3.234, 11.695], [8.282, 9.513, 19.877], [4.665, 9.345, 12.445], [10.22, 0.262, 13.432], [1.216, 1.175, 14.207], [7.977, 10.144, 14.964], [6.24, 7.131, 19.127], [1.746, 7.508, 15.811], [7.96, 2.596, 15.408], [9.227, 3.452, 17.611], [3.064, 9.66, 17.603], [7.323, 7.173, 12.659], [8.51, 5.915, 12.415], [10.203, 5.017, 12.219], [8.384, 0.855, 18.143], [5.398, 7.216, 16.662], [2.017, 5.527, 15.996], [4.978, 8.16, 18.37], [0.334, 2.267, 15.204], [2.6, 4.666, 14.558], [3.994, 3.499, 14.045], [6.431, 8.837, 15.663]]}, "run_times": ["melt and quench of 2 cells with the learned potential PET-MAD, 64 runs (167 atoms): 2,597 to 5,814 s each on 4 vCPUs (AMD EPYC, Intel Xeon).", "r²SCAN relaxation in VASP, 128 runs (167 atoms): 1,083 to 16,173 s each on 16 vCPUs (AMD EPYC, Intel Xeon).", "HSE06 single point in VASP, 4 runs (167 atoms): 1,856 to 2,210 s each on 16 vCPUs (AMD EPYC, Intel Xeon)."]}